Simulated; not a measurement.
{"formula": "ScAg", "space_group": "Pm-3m", "property": "shifts of the vibrations at Γ with pressure", "method": {"name": "harmonic modes at Γ, from force constants by perturbation theory in r²SCAN, in cells with 2% less and more volume, with the shape and atoms relaxed", "program": "The DFT code, with our own scripts for the modes and their slopes", "known_error": "In our only test on a metal, Sb, the slope was nearly twice the measured one, while in 14 insulators without moments, half of 62 measured slopes, all under 10 cm⁻¹ per GPa, were met within 0.4."}, "notes": ["A Grüneisen parameter is −d ln ν/d ln V, and a slope is that times the frequency over the bulk modulus, both at zero pressure and 0 K.", "In our tests, two codes' Grüneisen parameters differed by up to 0.15 for lines above 170 cm⁻¹, and mostly by up to 0.4 for those from 90 to 150, and none under 90 was compared. For a line near 90 cm⁻¹ that pressure softens fast, they were −5.9 and −4.4.", "In our tests on 20 non-magnetic metals in r²SCAN, 1.5 times the k-points along each axis changed the highest line's Grüneisen parameter by 3% or less in 18, and by 10 and 14% in the other two.", "The k-points can move a metal's low modes far: in our tests a denser mesh raised one by half in one metal, and made a large imaginary one real in another."], "caution": "Some of these results are doubtful; see the notes after them.", "values": {"highest_mode_slope_cm-1_per_GPa": 3.9, "highest_mode_gruneisen_parameter": 2.1, "least_gruneisen_parameter_of_modes_from_50_cm-1": 2.1, "modes": [{"frequency_cm-1": 165, "symmetry": "T1u", "allowed_in": "infrared", "gruneisen_parameter": 2.1, "slope_cm-1_per_GPa": 3.9, "kinetic_energy_and_motion": "Sc 71%, Ag 29%"}], "bulk_modulus_GPa": 89}, "structure": {"cell": {"a": 3.415}, "sites": [["Sc", "1a", 0, 0, 0], ["Ag", "1b", 0.5, 0.5, 0.5]], "relaxed_in": "r²SCAN", "starting_structure": "a measured one from the Crystallography Open Database"}, "ground_state": {"method": "r²SCAN", "program": "dft", "energy_above_hull_meV_per_atom": 0, "magnetic_order": "none"}, "notes_on_the_results": {"notes": ["If it's really a metal, free electrons largely hide the infrared lines.", "A separate calculation of its harmonic spectrum, by frozen waves, found no imaginary mode at its own wavevectors."]}, "run_times": {"this_property": ["r²SCAN relaxation in a fixed cell, 3 runs (2 atoms, 5,324 k-points, 1 step): 7 to 8 s each on 4 vCPUs (AMD EPYC), summing to 23 s.", "r²SCAN DFPT Γ-point phonons with their ground state, 3 runs (2 atoms, 5,324 k-points): 28 to 38 s each on 16 vCPUs (AMD EPYC), summing to 1.7 min.", "Together these used 29 vCPU-minutes."]}}